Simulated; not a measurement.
{"formula": "Mn2SCl2", "space_group": "P-3m1", "property": "refractive index and optical absorption", "method": {"name": "r²SCAN+rVV10 by independent particles, moved to HSE06's gap, without excitons, local fields, phonons or spin–orbit coupling", "program": "dft", "known_error": "We have no test on magnets, and in our tests on 54 other crystals with direct gaps over 1.2 eV, it missed the refractive index measured below the gap by 3% on average."}, "notes": ["In a magnet one shift for all transitions is crude, and those within an ion's own shell, which colour many such crystals, are missing. Local fields would lower the index and the absorption most for light polarised perpendicular to its layers. In our tests on four layered semiconductors, that index less the one within the layers was 0.2 to 0.6 too high, so a large birefringence may be half the real one, and a small one many times too small or of the wrong sign.", "The onsets share the error of HSE06's gap. We have no test on such magnets, and in our tests on 44 magnetic insulators of 3d metals HSE06 missed the measured gap by 0.7 eV on average.", "The remaining notes are on the crystal's structure and ground state.", "Without a U, the gap in r²SCAN+rVV10 of a compound with moments on an open d shell can be several times too narrow.", "r²SCAN+rVV10 can choose the wrong magnetic order, or give one to a crystal that really has none."], "structure": {"cell": {"a": 3.656, "c": 8.764}, "sites": [["Mn", "2d", "1/3", "2/3", 0.169], ["S", "1a", 0, 0, 0], ["Cl", "2d", "1/3", "2/3", 0.6722]], "relaxed_in": "r²SCAN+rVV10", "starting_structure": "a calculated one from the Alexandria database"}, "values": {"refractive_index_at_long_wavelengths": 2.09, "electronic_permittivity": 4.35, "refractive_index_at_589_nm": 2.15, "refractive_index_at_589_nm_by_polarisation": {"across c": 2.17, "along c": 2.1}, "birefringence_at_long_wavelengths": 0.064, "birefringence_at_589_nm": 0.077, "abbe_number": 24, "onset_of_direct_absorption_at_1_per_μm_eV": 4.24, "onset_above_band_gap_eV": 0.44, "onset_of_direct_absorption_at_10_per_μm_eV": 4.32, "direct_absorption_at_589_nm_per_μm": 0, "efficiency_of_an_ideal_solar_cell_0.5_μm_thick_by_direct_absorption_percent": 0.0}, "ground_state": {"method": "r²SCAN+rVV10", "program": "dft", "energy_above_hull_meV_per_atom": 10, "magnetic_order": "antiferromagnetic"}, "notes_on_the_results": {"notes": ["Every transition is moved up by 1.59 eV, which makes the least direct gap 4.21 eV, as in HSE06. The band gap in HSE06 is 3.80 eV, and without phonons nothing is absorbed between the two.", "The transition across r²SCAN+rVV10's least direct gap, at L, is weak: its Kane energy 2|p|²/m is 0.04 eV, as a mean over polarisations (0.01 across c and 0.10 along c). The first transition at that point whose mean Kane energy is 1 eV or more lies 2.58 eV higher.", "The polarisations' onsets lie close together: their spread, from where one reaches 1 per μm to where all do, is 0.02 eV.", "Up to 11 eV, the mean ε₂, smoothed by 0.1 eV, has 6 peaks, of which the lowest in energy and the most prominent are 2.7 at 4.6 eV, 6.7 at 5.8 eV, 4.6 at 7.1 eV and 6.5 at 8.3 eV."]}, "run_times": {"this_property": ["HSE06 single point with band energies (5 atoms, 72 k-points, bands at 1 k-point, spin-polarised): 14 s on 16 vCPUs (AMD EPYC).", "r²SCAN+rVV10 single point with independent-particle optics (5 atoms, 450 k-points, 56 bands, k·p interpolation between the k-points, spin-polarised): 53 s on 4 vCPUs (AMD EPYC).", "r²SCAN+rVV10 single point with independent-particle optics (5 atoms, 450 k-points, 1 k-point for the optics, 20 empty bands, spin-polarised): 43 s on 4 vCPUs (AMD EPYC).", "Together these used 10 vCPU-minutes."]}}